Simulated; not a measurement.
{"film": "amorphous In–Zn oxide (In:Zn = 1:2)", "defect": "one added H", "method": "Plane-wave PAW DFT in VASP 6.6.1, with the potentials In_d, Ga_d_GW, Zn, O and H, at 450 eV, in a periodic amorphous cell of about 72 metal atoms, made self-consistent at the one k-point (¼, ¼, ¼). Each run begins with a rough one in PBEsol, which in a charged cell gives a BRMIX warning, as it starts from neutral atoms. Every run is a single point at a structure that r²SCAN relaxed in our DFT code, in a cell that a learned potential had quenched. A defect's structure is a minimum from a search about one site. It needn't be the lowest there, nor its charge the stable one. The cell has one defect for about 100 O, and a uniform background cancels any charge. Its O are matched to the perfect film's by the least movement, which also names any vacant site, and a distance from the defect is from the nearest of that site and its H. r²SCAN and LAK are meta-GGAs, and HSE06 is a screened hybrid. A shift is a core electron's binding energy, as XPS sees it, less its element's mean in the perfect cell. An initial-state shift has no hole, and is that of the depth of r²SCAN's 1s level, for the metals too. A shift with the hole comes from the cost in total energy of taking an electron from one atom's O 1s, In 3d, Ga 2p or Zn 2p shell and out of the cell, while the valence electrons relax, without spin, and the atoms and the other core electrons are held. That cost less the 1s level's depth is set against its mean over eight O, or two atoms of that metal, drawn at random from the perfect cell, and the difference is added to the initial-state shift. A defect's cell is aligned with the perfect one on the levels of the half of the atoms that lie furthest from the defect. The atoms described are any hydroxyl's O, the nearest metal to any H on metal and, where electrons are trapped, the nearby metal or pair of metals whose spheres gain most s electrons in r²SCAN. Beside an H, those must also match the metals that hold the electrons in our DFT code. If that leaves no O or no metal, the most changed one is added, which is that within 4 Å whose 1s level the defect moves most, up or down. In, Ga and Zn count as bonded to O within 2.65, 2.35 and 2.5 Å, and to H within 2.45, 2.2 and 2.25, and H to O within 1.3.", "film's_making": "The film is modelled by 7 cubic, periodic and stoichiometric cells of 156 atoms, with no surface and no hydrogen of their own. A learned potential cooled each from a melt, at 10 K/ps from 1,900 to 700 K, at no pressure. 1 more of this film's cells was dropped for beginning to crystallise. r²SCAN relaxed the cells to zero pressure, though a cube keeps a shear stress of about 1 GPa, and aged them: it put a vacancy (neutral, and +2) or a proton at each O, or a hydride beside each metal atom, relaxed, undid that and relaxed again, and kept any form that was over 0.04 eV lower with no O–O or metal–metal bond. A wider search can still find lower ones. A sputtered or ALD film isn't made so, and its structure may differ.", "known_errors": "An initial-state shift can have the wrong sign beside a defect: in our first 450 or so defects, r²SCAN's hole added 0.4 to 1.0 eV at a hydroxyl, and took 0.3 to 1.0 eV from a metal with trapped electrons, 0.2 ± 0.1 from a hydride's metal and 0.1 ± 0.2 from an O beside a vacancy. Beside a charged defect that was alone, with no free carriers, the shifts would be roughly 0.2 eV higher for each positive charge and lower for each negative one, which can be 100% of them, and that isn't added. The few drawn atoms leave the zero of the shifts with a hole unsure by about 0.04 eV, or 8% of a shift of 0.5 eV. In five defects' cells, a cutoff of 600 eV or four k-points moved r²SCAN's shifts by at most 0.01 eV, or 2% of their mean size. Between gases, such shifts were within about 5% of those of PySCF with all electrons, though each metal had only two or three gases. No larger cell was tried, and no second code has repeated a film.", "lab_check": "Against hydroxyls' measured O 1s shifts in eight crystalline hydroxides and oxyhydroxides, r²SCAN's were 14% (0.16 eV) off on average, mostly too small, which passes our bar of 25%. LAK's and HSE06's were 12% off. In amorphous InGaZnO₄, ZnGa₂O₄ and ZnAl₂O₄, seven separations of O 1s from a metal's line, less the same in that metal's own oxide, were 92% (0.23 eV) off in r²SCAN, which misses that bar, though the sources themselves scatter by 0.1 to 0.3 eV. The shifts of metal–metal bonds in GaSe and InSe had the right sign and were 33% too small, but are too few for a test. No shift at a vacancy or a hydride was checked.", "series": "XPS shifts: added H atoms in amorphous In–Zn oxide (In:Zn = 1:2)", "cell": {"name": "cell 1, site 143", "atoms_with_no_defect": "In24 Zn48 O84", "side_Å": 12.46, "film's_density_g/cm³": 6.17}, "charge": "−1", "hydrogen_is": "a hydroxyl", "atoms_within_4_Å_of_the_defect_or_described_below,_by_their_numbers_in_this_cell,_xyz_in_Å": "H 156: 0.00 0.00 0.00; O 149: 0.53 0.07 -0.82; O 141: -0.35 -0.60 1.62; Zn 70: -0.38 -1.35 -1.95; In 0: 1.42 0.45 1.91; In 15: 1.39 2.04 -1.28; O 132: -2.38 1.31 0.80; O 151: 1.79 2.21 0.78; Zn 25: -2.45 -0.45 1.60; In 21: -0.28 -2.68 1.28; O 121: 0.46 -2.85 -1.02; In 16: -2.46 1.36 -1.24; O 126: -0.68 2.42 -1.76; O 155: -2.28 -0.65 -2.00; O 143: -2.35 -2.16 0.57; O 98: 3.27 -0.23 1.21; O 87: 0.31 1.95 3.15; Zn 53: 2.19 -2.43 -1.91; O 73: -0.08 -0.74 -3.76; Zn 52: 0.59 3.38 1.79; O 108: 1.73 -2.89 1.98; Zn 43: 1.79 -0.34 -3.48; In 13: 3.74 -0.39 -1.15; Zn 46: -0.55 0.23 3.92", "about_this_form": ["In r²SCAN this form's highest filled level lies over the conduction edge or within 0.3 eV of it, so in a larger cell the band may take its electrons.", "Its H is bonded as at charge +1, and metals nearby trap the two further electrons. Except in Ga-rich films with no In, such forms nearly always lie over their site's form at +1 in HSE06, even with the Fermi level at the conduction edge."], "atoms": [{"line": "O 1s of atom 149", "is": "a hydroxyl's O", "neighbours_(and_how_many_O_each_metal_has)": "Zn at 2.03 Å (4 O), In at 2.20 Å (6 O); H at 0.985 Å", "from_the_defect_Å": 0.99, "in_the_perfect_film": "Zn at 1.98 Å (4 O), Zn at 1.99 Å (4 O), In at 2.08 Å (6 O), In at 2.52 Å (6 O)", "moved_from_there_Å": 1.78, "initial-state_shift_in_r²SCAN_eV": -0.14, "of_which_the_change_from_the_perfect_film_eV": -0.03, "shift_with_the_hole_eV": {"r²SCAN": 0.57, "LAK": 0.7, "HSE06": 0.55}}, {"line": "In 3d of atom 13", "is": "a metal with a share of the trapped electrons", "neighbours": "O at 2.12, 2.13, 2.25, 2.40 and 2.57 Å; nearest metal Zn at 2.68 Å", "from_the_defect_Å": 3.93, "in_the_perfect_film": "O at 2.06, 2.08, 2.12, 2.23, 2.26 and 2.60 Å; nearest metal Zn at 3.04 Å", "moved_from_there_Å": 0.37, "s_electrons_gained_in_r²SCAN": 0.09, "initial-state_shift_in_r²SCAN_eV": 0.39, "of_which_the_change_from_the_perfect_film_eV": 0.36, "shift_with_the_hole_eV": {"r²SCAN": -0.21, "LAK": -0.2, "HSE06": -0.26}}, {"line": "Zn 2p of atom 53", "is": "a metal with a share of the trapped electrons", "neighbours": "O at 1.99, 2.06 and 2.18 Å; nearest metal Zn at 2.65 Å", "from_the_defect_Å": 3.79, "in_the_perfect_film": "O at 1.95, 1.99, 2.06 and 2.09 Å; nearest metal Zn at 2.89 Å", "moved_from_there_Å": 0.24, "s_electrons_gained_in_r²SCAN": 0.07, "initial-state_shift_in_r²SCAN_eV": 1.2, "of_which_the_change_from_the_perfect_film_eV": 0.8, "shift_with_the_hole_eV": {"r²SCAN": 0.52, "LAK": 0.46, "HSE06": 0.48}}], "other_atoms_within_4_Å": {"columns": "the atom (and its neighbours), its distance from the defect in Å, its initial-state shift in r²SCAN, and the change in that from the perfect film, in eV", "rows": ["O 141 (In2Zn2, was In2Zn) 1.76 -0.49 0.13", "Zn 70 (4 O) 2.40 -0.03 -0.08", "In 0 (5 O) 2.43 0.21 0.07", "In 15 (6 O) 2.78 -0.24 -0.19", "O 132 (InZn2) 2.83 -0.29 0.01", "O 151 (In2Zn2) 2.95 -0.01 -0.15", "Zn 25 (5 O) 2.96 -0.59 0.11", "In 21 (6 O) 2.98 -0.07 0.12", "O 121 (In2Zn2) 3.07 0.28 -0.07", "In 16 (5 O) 3.07 0.12 -0.03", "O 126 (In2Zn2) 3.07 -0.05 -0.20", "O 155 (InZn3) 3.10 0.55 0.13", "O 143 (In2Zn2) 3.24 -0.12 0.09", "O 98 (In4) 3.50 0.34 -0.09", "O 87 (InZn3) 3.71 0.19 0.03", "O 73 (Zn4) 3.83 -0.54 0.03", "Zn 52 (4 O) 3.87 0.08 0.05", "O 108 (In3Zn) 3.90 -0.17 -0.02", "Zn 43 (3 O, was 4 O) 3.93 0.35 0.86", "Zn 46 (5 O, was 4 O) 3.97 0.04 -0.01"]}, "initial-state_shifts_in_r²SCAN_of_the_cell's_83_O_other_than_a_hydroxyl's": {"mean_change_from_the_perfect_film_of_the_11_within_4_Å_eV": -0.01, "greatest_eV": {"here": 0.55, "at_the_same_sites_in_the_perfect_film": 0.64}, "number_over_+0.8_eV": {"here": 0, "at_the_same_sites_in_the_perfect_film": 0}}, "rough_addition_to_the_shifts_beside_the_defect_if_it_were_alone,_with_no_background_or_free_carriers,_as_a_point_charge_in_the_film's_calculated_static_permittivity_eV": -0.2, "mean_seconds_for_one_hole_on_16_vCPUs,_with_the_last_two_starting_from_r²SCAN's_orbitals": {"the start in PBEsol": 180, "r²SCAN": 294, "LAK": 340, "HSE06": 1798}, "run_times": ["r²SCAN ground state, with core levels and field gradients, in VASP, 2 runs (156 to 157 atoms): 426 to 585 s each on 16 vCPUs (AMD EPYC, Intel Xeon).", "single points with a core hole in r²SCAN, then LAK, then HSE06, in VASP, 3 runs (157 atoms): 2,438 to 2,708 s each on 16 vCPUs (AMD EPYC, Intel Xeon).", "LAK ground state, with core levels and field gradients, in VASP (157 atoms): 1,076 s on 16 vCPUs (AMD EPYC).", "HSE06 ground state, with core levels and field gradients, in VASP (157 atoms): 1,885 s on 16 vCPUs (AMD EPYC)."]}